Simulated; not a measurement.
{"step": "CH3CH(CH3)OH* → CH3CH(CH3)O* + H*", "covered_by": "F*, 12 in the cell, or 10.7 a nm²", "face": "Mo(110)", "about": "Part of a network of reactions for the thermal atomic layer deposition of Mo on itself. The slab was cut from the crystal at rev-vdW-DF2's lattice (a = 3.149 Å), and is 6.7 Å thick, with its lowest 50% of atoms held. In rev-vdW-DF2's tests of this slab with Cl, CO and an adatom, a finer k-mesh than the energies' moved an energy of adsorption by up to 0.03 eV (1.5%), a wider cell (where the site was the same) by 0.02 eV (0.8%), and more held layers by 0.02 eV (0.9%), where the percentages are of those energies' mean size. ", "method": "Plane-wave PAW DFT in our DFT code. rev-vdW-DF2 made the structures and vibrations, from starts that learned potentials proposed, and r²SCAN+rVV10, optB88-vdW and RPBE are single points on those structures. optB88-vdW is close kin to rev-vdW-DF2, so their agreement shows little. RPBE has no dispersion, so it binds large fragments too weakly, to the slab and to each other. A star marks what is adsorbed. Energies are electronic, with no zero-point energy unless they say so. PET-MAD ran with D3 dispersion. The slab is Mo64, with its lowest 32 atoms held, in a cell of 1.12 nm² by 25 Å, with a dipole correction. Its k-mesh is 2×2 shifted for structures and 3×3 for energies, which are extrapolated from a Gaussian smearing of 0.2 eV. Each energy had a search for lower electronic states. rev-vdW-DF2's also tested for a magnet, and the other methods have spin only where it found one. In a bond or a structure the slab's atoms are marked (s) and the layer's (l), and z is from the slab's highest atom under the layer alone. Atoms count as bonded within 1.22 times the sum of their covalent radii plus 0.1 Å, and hollows of different stacking aren't told apart. Wavenumbers are with the slab held still, so by the reduced mass the stretch of a bond to one of its atoms is too low, by up to about half where that atom is much the lighter. The layer is held still too, so the stretch of a heavy atom's bond to one of its light atoms can be several times too low. The layer's copies are spectators, and whatever the equation names is added to them. Every structure has that same count, which stay whole on the slab but are arranged anew, and its energy is taken against the layer alone, as its own search arranged it, which needn't be the lowest way. What is added can squeeze the spectators into the rest of a small cell, which can cost more than on a wide face at this coverage. Only a metal atom that is added, bare or in a complex, may bond to spectators, and not if one of its ligands is their like. Any other bond to one counts as another species, and so as another step. Whether such a layer would form, or last at a process's temperature, isn't tested here. Each reactant and product is at its lowest found, in a cell of its own with the whole layer.", "the_layer_alone_in_rev-vdW-DF2": {"copies_by_their_bonds": {"F to 3 Mo": 8, "F to 2 Mo": 4}}, "search": "The learned potential PET-MAD began 18 scans and 40 guesses with the bonds half made, tried tops in 64 further arrangements of the spectators, and refined the lowest. DFT tried 3 of its lowest paths, and a lower one may exist. Moves between sites, of the spectators too, are taken to be faster than the step.", "known_errors": ["Against 15 barriers of small molecules on Ru, Rh, Ir and NiAl, derived from measurements (three are those of functionals that match molecular beams, one of them RPBE), the mean absolute error was 0.41 eV (46% of the mean size) in rev-vdW-DF2, 0.50 (55%) in r²SCAN+rVV10, 0.35 (39%) in optB88-vdW and 0.16 (18%) in RPBE. On average rev-vdW-DF2 put the 7 from the gas 0.56 eV (77%) too low, the 5 splittings on the surface 0.29 eV (31%) too low and the 3 recombinations 0.28 eV (22%) too high. In rev-vdW-DF2, 29 differences between them of over 0.2 eV (0.87 on average) were 58% off, and 86% had the right sign. So rev-vdW-DF2 missed our pass mark (0.2 eV and 25%, with differences under 50% off and 85% right in sign). RPBE met it. Trends between faces are barely tested. No measured case had a halogen, a precursor or a large ligand, or was on Mo or a silicide.", "That check is of clean faces. Among spectators only two values were checked, water's binding among O on Ru and CO's barrier to burning among O on Rh (with 0.44 of a layer, against the measured 0.5), and the mean absolute error was 0.18 eV (20% of the mean size) in rev-vdW-DF2, 0.33 (37%) in r²SCAN+rVV10, 0.18 (21%) in optB88-vdW and 0.27 (30%) in RPBE. These are too few for a pass.", "A lower arrangement may exist. A fragment that is no step's reactant has seldom had such a start.", "Of 161 random states and tops on covered faces, a search twice as long from another seed found one lower by over 0.1 eV for 29 (18%), by 1.12 eV at most, and only a higher one for 25. It found one for 1 of the 2 that had none.", "In 14 random cases with no spin in the narrower cells, VASP's r²SCAN+rVV10 gave the saddles' heights over their two ends within 0.008 eV of this program's on average (1.0% of their mean size), and 0.04 eV at worst."], "outcome": "The top is a saddle that was converged on DFT's forces, with a negative curvature along its mode. DFT relaxations from its two sides gave the structures before and after it. Those could stop at 0.05 eV/Å, so either may be a shelf and no true minimum.", "top_above_the_reactants_eV": {"covered": {"rev-vdW-DF2": 0.82, "r²SCAN+rVV10": 0.85, "optB88-vdW": 0.89, "RPBE": 0.94, "range": "0.12 eV, 14% of their mean size (0.07 eV without RPBE)"}, "clean": {"rev-vdW-DF2": 0.28, "r²SCAN+rVV10": 0.29, "optB88-vdW": 0.3, "RPBE": 0.37}}, "top_above_the_free_molecule_eV": {"covered": {"rev-vdW-DF2": -0.66, "r²SCAN+rVV10": -0.68, "optB88-vdW": -0.73, "signs": "differ, but only by RPBE's"}, "clean": {"rev-vdW-DF2": -0.75, "r²SCAN+rVV10": -0.9, "optB88-vdW": -0.78, "RPBE": 0.24}}, "rise_of_the_top_from_the_clean_face_eV": {"rev-vdW-DF2": 0.08, "r²SCAN+rVV10": 0.22, "optB88-vdW": 0.05, "signs": "agree"}, "rates": {"about": "By transition-state theory, at kT/h over the highest in free energy of the top and the two sides, with no tunnelling, diffusion or count of equivalent paths. Where two fragments meet, a constant is per site, and is to be multiplied by both coverages. The adsorbate's atoms vibrate harmonically on a rigid slab, with imaginary modes and those under 50 cm⁻¹ raised to that, which understates the entropy of what is loosely bound. They leave out the layer's own vibrations and the entropy of its arrangements. The products apart have no energy here, so no rise to them is counted.", "°C": [200, 300, 400], "forward": {"rev-vdW-DF2_zero_point_change_to_the_top_eV": -0.19, "rev-vdW-DF2_prefactor_over_the_top_at_300_°C_per_s": "5.5e+12", "log10_rate_constant_per_s": {"rev-vdW-DF2": [6.0, 7.2, 8.1], "r²SCAN+rVV10": [5.6, 6.9, 7.8], "optB88-vdW": [5.3, 6.6, 7.6], "RPBE": [4.7, 6.1, 7.1], "range": [1.3, 1.1, 1.0], "range_without_RPBE": [0.7, 0.6, 0.5]}}, "from_the_gas": {"about": "Of an ideal gas that is trapped at every collision, and then either leaves or takes this step, on 15 sites a nm². It assumes a free way to where the path begins, which may be a ready hole in the layer, so the real chance may be orders of magnitude lower.", "collisions_per_site_and_s_at_10_Pa": [10000.0, 9500.0, 8700.0], "log10_chance_per_collision_if_the_way_in_is_free": {"rev-vdW-DF2": [0.0, 0.0, 0.0], "r²SCAN+rVV10": [0.0, 0.0, 0.0], "optB88-vdW": [0.0, 0.0, 0.0], "RPBE": [-7.8, -7.1, -6.7], "range": [7.8, 7.1, 6.7], "range_without_RPBE": [0.0, 0.0, 0.0]}}}, "in_rev-vdW-DF2": {"apart": {"CH3CH(CH3)OH*": "O to 2 Mo", "H*": "H to 3 Mo"}, "along_the_path": {"before": {"eV_against_the_top_on_the_structures_mesh": -0.26, "parting_O11–H12_Å": 0.99, "bonded": "O to 2 Mo"}, "top": {"eV_against_the_top_on_the_structures_mesh": 0.0, "parting_O11–H12_Å": 1.24, "bonded": "O to 2 Mo; H to 1 Mo"}, "after": {"eV_against_the_top_on_the_structures_mesh": -1.39, "parting_O11–H12_Å": 2.68, "bonded": "O to 3 Mo; H to 3 Mo"}}, "at_the_top": {"bonds_to_the_slab_Å": {"O11–Mo(s)": [2.16, 2.25], "H12–Mo(s)": [2.11]}, "own_bonds_Å": {"C1–C5": 1.52, "C5–C7": 1.51, "C5–O11": 1.5, "O11–H12": 1.24}, "bader_charge_e": -0.24, "bader_charges_e": {"C1": 0.02, "C5": 0.38, "C7": 0.02, "O11": -1.03}, "work_function_eV": {"the_layer_alone": 5.59, "with_it": 5.04}, "wavenumbers_cm-1": "1278i 49 84 99 174 216 242 254 310 397 437 519 742 865 875 913 921 1069 1125 1156 1252 1310 1329 1359 1374 1429 1432 1444 1453 2949 2954 2971 3016 3018 3032 3046", "to_the_nearest_spectators_Å": ["H10–F(l) 2.30", "H2–F(l) 2.55", "O11–F(l) 2.73"], "structure_Å": "C1 0.00 0.00 3.81; H2 -0.92 -0.55 3.56; H3 -0.10 1.04 3.48; H4 0.12 0.01 4.90; C5 1.21 -0.67 3.19; H6 2.13 -0.08 3.39; C7 1.40 -2.11 3.61; H8 2.26 -2.57 3.10; H9 1.61 -2.13 4.69; H10 0.50 -2.70 3.41; O11 1.07 -0.59 1.71; H12 0.53 0.45 1.32; Mo(s) -0.25 -0.92 -0.09; Mo(s) 2.44 -1.03 0.09; F(l) -0.49 -3.76 1.62; F(l) -1.72 -1.55 1.35; F(l) 2.88 1.43 1.40"}}, "doubts": ["The barrier to getting through the layer from the gas has no estimate here, and may be what limits this step."], "run_times": ["a search for a fragment's layers with the learned potential PET-MAD (90 atoms): 5,253 s on 16 vCPUs (AMD EPYC).", "anneals by molecular dynamics, and relaxations with a learned potential, and not DFT (76 atoms): 202 s on one shared H100.", "relaxations with a learned potential, and not DFT (76 atoms): 2 s on one shared H100.", "rev-vdW-DF2 relaxation of a slab in our DFT code, 5 runs (76 atoms): 44 to 175 s each on 16 vCPUs (AMD EPYC, Intel Xeon).", "rev-vdW-DF2 single point on a slab in our DFT code, with a search for lower electronic states, 4 runs (76 to 88 atoms): 30 to 388 s each on 16 vCPUs (AMD EPYC).", "a search for a fragment's poses with the learned potential PET-MAD (76 atoms): 435 s on 16 vCPUs (AMD EPYC).", "a search for a step's saddles with the learned potential PET-MAD, 2 runs (76 to 88 atoms): 920 to 1,976 s each on 16 vCPUs (AMD EPYC).", "a search for a fragment's poses among spectators with the learned potential PET-MAD (88 atoms): 642 s on 16 vCPUs (Intel Xeon).", "rev-vdW-DF2 search for a saddle and its ends in our DFT code, with the learned potential PET-MAD choosing the steps (88 atoms): 1,689 s on 16 vCPUs (AMD EPYC).", "r²SCAN+rVV10 single point on a slab in our DFT code, with a search for lower electronic states, 2 runs (76 to 88 atoms): 131 to 154 s each on 16 vCPUs (AMD EPYC).", "optB88-vdW single point on a slab in our DFT code, with a search for lower electronic states, 2 runs (76 to 88 atoms): 52 to 64 s each on 16 vCPUs (AMD EPYC).", "RPBE single point on a slab in our DFT code, with a search for lower electronic states, 2 runs (76 to 88 atoms): 62 to 64 s each on 16 vCPUs (AMD EPYC).", "rev-vdW-DF2 force constants of an adsorbate by finite differences in our DFT code, 2 runs (88 atoms): 615 to 1,602 s each on 16 vCPUs (AMD EPYC, Intel Xeon)."]}